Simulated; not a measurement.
{"series": "Li in the voids of amorphous Ta–Si–N with about 2.5 to 3 Ta to each Si", "what_changes": "the share of N", "about": "These values are gathered from the members' own records, and the series may have further members that aren't given here. A pair of members is compared in the methods that have both. The methods disagree on it if two put it in opposite orders, each by more than any stated margin, and it's otherwise too close to tell if one is within that margin. Signs are counted likewise. A percentage is null where the mean size is within the margin. Agreement between methods doesn't show that they're right.", "quantities": [{"quantity": "the mean solution energy of an extra atom that was put into a void, against its element, in eV", "methods_and_checks": ["Plane-wave PAW DFT, on paths that a learned potential proposed, in cells of 100 to 120 atoms that learned potentials quenched. The other methods are single points on them, and PBEsol's and RPBE's are scaled to their own volumes. This missed its check. It rests on three loose measurements of Cu's activation energy, with a mark of 25% on average. The last probably includes the energy of solution, and our mean top over the element is 58% under it. We found no value that we could use for amorphous Ta–N, Ta–Si–N, Ti–Si–N, W–N or a carbide. In 32 scored cases in metallic glasses the same barrier was on average 53% off, and too low in all. So these single hops' barriers and rates shouldn't be taken for those of long-range diffusion. No solution energy was checked. Sites differ, so in nitrides and carbides a case's mean solution energy has a standard error of about 0.24 eV (34% of its typical size), and its mean barrier one of 0.23 eV (18%). In other hosts those are 0.16 eV (26%) and 0.18 eV (16%)."], "members": [{"member": "amorphous Ta₇₅Si₂₅", "r²SCAN": 1.42, "PBEsol": 1.36, "RPBE": 1.37}, {"member": "amorphous Ta₅₀Si₂₀N₃₀", "r²SCAN": -0.04, "PBEsol": -0.11, "RPBE": 0.03}, {"member": "amorphous Ta₃₆Si₁₄N₅₀", "note": "Its record has doubts on 5 of 6 places.", "r²SCAN": -1.11, "PBEsol": -1.23, "RPBE": -0.94}], "agreement": {"margin": 0.05, "all methods": {"on_each_member's_sign": {"agree": 2, "disagree": 0, "too_close_to_tell": 1}, "on_each_pair's_order": {"agree": 3, "disagree": 0}}, "PBEsol against r²SCAN": {"on_each_member's_sign": {"agree": 2, "disagree": 0, "too_close_to_tell": 1}, "on_each_pair's_order": {"agree": 3, "disagree": 0}, "mean_difference": -0.0833, "mean_absolute_difference_as_percent_of_the_mean_size": 9.7, "mean_absolute_difference_in_changes_between_members_as_percent_of_their_mean_size": 2.4}, "RPBE against r²SCAN": {"on_each_member's_sign": {"agree": 2, "disagree": 0, "too_close_to_tell": 1}, "on_each_pair's_order": {"agree": 3, "disagree": 0}, "mean_difference": 0.0633, "mean_absolute_difference_as_percent_of_the_mean_size": 11.3, "mean_absolute_difference_in_changes_between_members_as_percent_of_their_mean_size": 8.7}}}, {"quantity": "the mean barrier of the lowest single hop that was found from where it came to rest, in eV", "methods_and_checks": ["Plane-wave PAW DFT, on paths that a learned potential proposed, in cells of 100 to 120 atoms that learned potentials quenched. The other methods are single points on them, and PBEsol's and RPBE's are scaled to their own volumes. This missed its check. It rests on three loose measurements of Cu's activation energy, with a mark of 25% on average. The last probably includes the energy of solution, and our mean top over the element is 58% under it. We found no value that we could use for amorphous Ta–N, Ta–Si–N, Ti–Si–N, W–N or a carbide. In 32 scored cases in metallic glasses the same barrier was on average 53% off, and too low in all. So these single hops' barriers and rates shouldn't be taken for those of long-range diffusion. No solution energy was checked. Sites differ, so in nitrides and carbides a case's mean solution energy has a standard error of about 0.24 eV (34% of its typical size), and its mean barrier one of 0.23 eV (18%). In other hosts those are 0.16 eV (26%) and 0.18 eV (16%)."], "members": [{"member": "amorphous Ta₇₅Si₂₅", "r²SCAN": 0.85, "PBEsol": 0.81, "RPBE": 0.78}, {"member": "amorphous Ta₅₀Si₂₀N₃₀", "r²SCAN": 1.02, "PBEsol": 1.13, "RPBE": 1.01}, {"member": "amorphous Ta₃₆Si₁₄N₅₀", "note": "Its record has doubts on 5 of 6 places.", "r²SCAN": 1.56, "PBEsol": 1.49, "RPBE": 1.41}], "agreement": {"margin": 0.05, "all methods": {"on_each_member's_sign": {"agree": 3, "disagree": 0}, "on_each_pair's_order": {"agree": 3, "disagree": 0}}, "PBEsol against r²SCAN": {"on_each_member's_sign": {"agree": 3, "disagree": 0}, "on_each_pair's_order": {"agree": 3, "disagree": 0}, "mean_difference": 0.0, "mean_absolute_difference_as_percent_of_the_mean_size": 6.4, "mean_absolute_difference_in_changes_between_members_as_percent_of_their_mean_size": 25.4}, "RPBE against r²SCAN": {"on_each_member's_sign": {"agree": 3, "disagree": 0}, "on_each_pair's_order": {"agree": 3, "disagree": 0}, "mean_difference": -0.0767, "mean_absolute_difference_as_percent_of_the_mean_size": 6.7, "mean_absolute_difference_in_changes_between_members_as_percent_of_their_mean_size": 19.7}}}, {"quantity": "the mean energy at that hop's top, against the guest's element, in eV", "methods_and_checks": ["Plane-wave PAW DFT, on paths that a learned potential proposed, in cells of 100 to 120 atoms that learned potentials quenched. The other methods are single points on them, and PBEsol's and RPBE's are scaled to their own volumes. This missed its check. It rests on three loose measurements of Cu's activation energy, with a mark of 25% on average. The last probably includes the energy of solution, and our mean top over the element is 58% under it. We found no value that we could use for amorphous Ta–N, Ta–Si–N, Ti–Si–N, W–N or a carbide. In 32 scored cases in metallic glasses the same barrier was on average 53% off, and too low in all. So these single hops' barriers and rates shouldn't be taken for those of long-range diffusion. No solution energy was checked. Sites differ, so in nitrides and carbides a case's mean solution energy has a standard error of about 0.24 eV (34% of its typical size), and its mean barrier one of 0.23 eV (18%). In other hosts those are 0.16 eV (26%) and 0.18 eV (16%)."], "members": [{"member": "amorphous Ta₇₅Si₂₅", "r²SCAN": 2.27, "PBEsol": 2.17, "RPBE": 2.15}, {"member": "amorphous Ta₅₀Si₂₀N₃₀", "r²SCAN": 0.98, "PBEsol": 1.01, "RPBE": 1.04}, {"member": "amorphous Ta₃₆Si₁₄N₅₀", "note": "Its record has doubts on 5 of 6 places.", "r²SCAN": 0.45, "PBEsol": 0.26, "RPBE": 0.48}], "agreement": {"margin": 0.05, "all methods": {"on_each_member's_sign": {"agree": 3, "disagree": 0}, "on_each_pair's_order": {"agree": 3, "disagree": 0}}, "PBEsol against r²SCAN": {"on_each_member's_sign": {"agree": 3, "disagree": 0}, "on_each_pair's_order": {"agree": 3, "disagree": 0}, "mean_difference": -0.0867, "mean_absolute_difference_as_percent_of_the_mean_size": 8.6, "mean_absolute_difference_in_changes_between_members_as_percent_of_their_mean_size": 12.1}, "RPBE against r²SCAN": {"on_each_member's_sign": {"agree": 3, "disagree": 0}, "on_each_pair's_order": {"agree": 3, "disagree": 0}, "mean_difference": -0.01, "mean_absolute_difference_as_percent_of_the_mean_size": 5.7, "mean_absolute_difference_in_changes_between_members_as_percent_of_their_mean_size": 9.9}}}]}